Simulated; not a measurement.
{"formula": "Tl2TeO3", "space_group": "P2_1/c", "property": "point defect", "of": {"defect": "C on O's site", "site": ["O", "4e", 0.3312, 0.1384, 0.4265]}, "method": {"name": "r²SCAN+rVV10 supercell at one k-point, searched from several starting structures in PBEsol, corrected for its size, and set against HSE06's band edges", "program": "VASP 6.6.1, with our DFT code for the band edges and the permittivity, and pydefect 0.10.1 for the correction", "known_error": "Twenty-four acceptors' levels were 0.26 eV from measured ones on average, and mostly too deep; formation energies were 0.5 eV off for Schottky and Frenkel pairs, nearly all in halides, and a like calculation of neutral oxygen vacancies was 0.8 eV off."}, "notes": ["Charges from +4 to −2 were calculated, in a supercell of 48 atoms whose images lie 9.6 Å apart. There, at one mean-value k-point, away from Γ, VASP relaxed 26 defect structures with PBEsol, and then, with r²SCAN+rVV10, the best at each charge that the defect held. A relaxation stops, often at its first step in the second functional, once it is predicted to gain under 4 meV more in the first or 8 meV in the second, and that gain is counted. One that runs out of steps may have up to 50 meV left. The size correction (after Kumagai and Oba) uses a static permittivity of 17 to 20 by axis. Of three sites it is on the one that is lowest at a charge of −2, by 0.01 and 0.14 eV in PBEsol. Its other charges were started only there, and on another site its levels may differ.", "The remaining notes are on the crystal's structure and ground state.", "The gap in r²SCAN+rVV10 is typically 20 to 30% too narrow, by our tests."], "caution": "Some of these results are doubtful; see the notes after them.", "values": {"stable_charges": null, "transition_levels": null, "formation_energy_with_fermi_level_at_valence_band_top_eV": null, "formation_energy_with_fermi_level_in_mid_gap_eV": null}, "structure": {"cell": {"a": 8.877, "b": 4.824, "c": 11.693, "beta": 109.48}, "sites": [["Tl", "4e", 0.0044, 0.2348, 0.3854], ["Tl", "4e", 0.3079, 0.2305, 0.1884], ["Te", "4e", 0.3339, 0.7494, 0.4291], ["O", "4e", 0.1142, 0.7006, 0.3424], ["O", "4e", 0.3312, 0.1384, 0.4265], ["O", "4e", 0.4078, 0.6956, 0.2976]], "relaxed_in": "r²SCAN+rVV10", "starting_structure": "a calculated one from the Materials Cloud three-dimensional crystals database, as copied in the data set Massive Atomic Diversity"}, "ground_state": {"method": "r²SCAN+rVV10", "program": "our DFT code", "energy_above_hull_meV_per_atom": 0, "magnetic_order": "none"}, "notes_on_the_results": {"notes": ["The band edges are HSE06's, by our DFT code, 3.1 eV apart. Aligned by the mean electrostatic potential, HSE06's valence-band top lies 0.28 eV below r²SCAN+rVV10's, and its conduction-band bottom 0.22 eV above r²SCAN+rVV10's, whose gap is 2.60 eV with the supercell's settings. These values leave out spin–orbit coupling, which narrows the ground state's gap by 0.10 eV. Unless it is said below, a deep level stays put while those edges move, so its depth changes by that edge's shift.", "The defect's levels aren't settled, since at a charge of +4 the whole cell rearranged. Started from the same rearrangement, the perfect supercell gains nothing that matters in PBEsol, so the rearrangement is the defect's own, and reaches too far for this cell.", "The study goes on without counting those runs of the defect, so none of the numbers below is settled. That leaves no calculated state at a charge of +4, though one there may be stable. It may lie far lower, so any formation energy below may be far too high, and any charge beyond those that were calculated is a guess. As the Fermi level rises through the gap, the defect's charge goes from +3 to +2, then +1, then −2. (+3/+2) lies 0.51 eV above the valence-band top and 2.59 eV below the conduction-band bottom. (+2/+1) lies 1.42 eV above the valence-band top and 1.67 eV below the conduction-band bottom. (+1/−2) lies 1.77 eV above the valence-band top and 1.33 eV below the conduction-band bottom. It takes more than one electron at once (negative U), and there the charge 0 lies 0.27 eV higher and −1 lies 0.07 eV higher.", "At a charge of −2, it has 1 O at 1.22 Å, where O had 1 Te at 1.88 Å (of which 1 Te is now 2.30 Å away), and lies 2.3 Å off the site, and one O atom has moved 1.9 Å away from the defect's site. At a charge of +1, with one unpaired electron and 64% of the atoms' spin on one C, one Te and one O, it has 1 O at 1.21 Å, where O had 1 Te at 1.88 Å (of which 1 Te is now 2.19 Å away), and lies 2.2 Å off the site, and one Te atom has moved 0.8 Å off its site. At a charge of +2, it has 1 O at 1.16 Å, where O had 1 Te at 1.88 Å (of which 1 Te is now 2.76 Å away), and lies 1.5 Å off the site, and one Te atom has moved 1.2 Å off its site. At a charge of +3, with one unpaired electron and 55% of the atoms' spin on one Te and one O, it has 1 O at 1.16 Å, where O had 1 Te at 1.88 Å (of which 1 Te is now 2.77 Å away), and lies 1.6 Å off the site, and one Te atom has moved 1.2 Å off its site.", "Formation energy, not settled: 5.10 eV with the Fermi level in mid-gap (1.62 eV at the valence-band top and 2.66 eV at the conduction-band bottom), under the conditions of growth that favour the defect most, with chemical potentials, counted from the elements at 0 K, of −1.48 eV for C and −1.69 eV for O, in equilibrium with solid Tl₂Te₂O₅ from the Materials Project, solid Tl₅Te₃ from the Materials Project and solid Tl₂CO₃ from the Materials Project.", "At a charge of +2 the defect can capture an electron from the conduction-band bottom, which frees 1.67 eV. Its luminescence isn't settled, since its levels aren't, so these numbers are only for information. The atoms then move, by 15.6 amu^½ Å in mass-weighted distance, and give 1.23 eV to phonons, so the emission peaks at 0.45 eV. Of that relaxation, 0.21 eV is the correction for the cell's size, mostly for the ions' polarisation beyond it. The motion and its forces are only those within the cell. By the forces that set off that motion, the phonons' mean energy is 30 meV, and so the Huang–Rhys factor is 40. That makes the band 0.46 eV wide at half its height in the cold, and 0.63 eV at 300 K. The two states' parabolas cross 0.04 eV up, which is the classical barrier to capture without light. Any error in HSE06's gap passes into these energies.", "At a charge of +4 at least one starting structure didn't settle, or rearranged the whole cell, and is left out.", "These further numbers aren't settled. A state at a charge of +4 isn't counted, since the whole cell rearranged. If it is counted, then by r²SCAN+rVV10's own states, at +4, +3, +2, +1, 0, −1 and −2, (+4/+2) lies 0.82 eV above the valence-band top.", "At a charge of −2 and +1 it has moved so far that it is really an interstitial beside a vacancy. Only the nearest neighbours are listed, so longer bonds may be left out."]}, "run_times": {"this_property": ["Our DFT code, r²SCAN single point (24 atoms, 18 k-points): 15 s on 4 vCPUs (AMD EPYC).", "Our DFT code, r²SCAN single point (24 atoms, 96 k-points): 14 s on 16 vCPUs (AMD EPYC).", "Our DFT code, r²SCAN single point with band energies, 4 runs (24 atoms, 18 k-points): from 8 s (bands at 15 k-points) to 21 s (bands at 74 k-points) on 16 vCPUs (AMD EPYC), summing to 54 s.", "Our DFT code, HSE06 single point with band energies (24 atoms, 18 k-points, bands at 2 k-points): 3.0 min on 16 vCPUs (AMD EPYC).", "Our DFT code, r²SCAN single point with band energies (24 atoms, 50 k-points, bands at 4 k-points): 27 s on 4 vCPUs (Intel Xeon Platinum 8175M).", "Our DFT code, r²SCAN DFPT Γ-point phonons, permittivity and Born charges with their ground state (24 atoms, 36 k-points, further k-points of its own for the field's response): 2.1 min on 16 vCPUs (Intel Xeon 6975P-C).", "pydefect, finite-size charge corrections, 29 runs: 2 to 3 s each on 4 vCPUs, summing to 67 s.", "Its runs, timed or not, include those on the perfect crystal, and any on an element, but not those behind its hull of competing phases."]}}